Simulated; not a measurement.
{"formula": "Rb2Bi(ClO4)5", "space_group": "P-1", "property": "band gap under pressure", "method": {"name": "r²SCAN, from cells of slightly less and more volume with the shape and atoms relaxed, at 0 K", "program": "dft", "known_error": "In our tests of r²SCAN on nine mostly stiff crystals without moments, the gap's dE/d ln V was on average 1.0 eV from the measured one and its dE/dP 7 meV per GPa, though a soft crystal's error per GPa can be many times that."}, "notes": ["The slopes leave out spin–orbit coupling, which can change them.", "The remaining notes are on the crystal's structure and ground state.", "With spin–orbit coupling a gap in r²SCAN is usually too narrow, so it needn't be nearer the real one than the gap without."], "caution": "The crystal's structure or ground state is in some doubt; see the notes after the results.", "structure": {"cell": {"a": 8.044, "b": 10.397, "c": 11.652, "alpha": 94.92, "beta": 110.3, "gamma": 104.35}, "sites": [["Rb", "2i", 0.0674, 0.3861, 0.2912], ["Rb", "2i", 0.408, 0.0344, 0.2646], ["Bi", "2i", 0.244, 0.2808, 0.7812], ["Cl", "2i", 0.0502, 0.7067, 0.0834], ["Cl", "2i", 0.1304, 0.8015, 0.4545], ["Cl", "2i", 0.2079, 0.9668, 0.8701], ["Cl", "2i", 0.4058, 0.3043, 0.5649], ["Cl", "2i", 0.487, 0.3969, 0.1417], ["O", "2i", -0.0025, 0.1894, 0.8439], ["O", "2i", 0.0133, 0.1294, 0.5987], ["O", "2i", 0.0171, 0.9176, 0.7874], ["O", "2i", 0.0285, 0.2868, 0.0452], ["O", "2i", 0.0324, 0.4224, 0.8924], ["O", "2i", 0.0581, 0.6679, 0.3749], ["O", "2i", 0.152, 0.7914, 0.5801], ["O", "2i", 0.2297, 0.0179, 0.9934], ["O", "2i", 0.2476, 0.7424, 0.1294], ["O", "2i", 0.285, 0.3831, 0.5811], ["O", "2i", 0.3018, 0.877, 0.4496], ["O", "2i", 0.3036, 0.0825, 0.8204], ["O", "2i", 0.3029, 0.8678, 0.8665], ["O", "2i", 0.3118, 0.5605, 0.8185], ["O", "2i", 0.3246, 0.2237, 0.4422], ["O", "2i", 0.4059, 0.3186, 0.0153], ["O", "2i", 0.4142, 0.2138, 0.6577], ["O", "2i", 0.4129, 0.6096, 0.4102], ["O", "2i", 0.4307, 0.3157, 0.2224], ["O", "2i", 0.4279, 0.5183, 0.1433]], "relaxed_in": "r²SCAN", "starting_structure": "a calculated one from the Materials Project"}, "values": {"gap_slope_with_pressure_meV_per_GPa": 72.9, "gap_slope_with_log_volume_eV": -1.08, "least_direct_gap_slope_with_log_volume_eV": -1.07, "hydrostatic_bulk_modulus_GPa": 14.8}, "ground_state": {"method": "r²SCAN", "program": "dft", "energy_above_hull_meV_per_atom": 132, "band_gap_eV": 4.98, "band_gap_with_spin_orbit_eV": 3.8, "magnetic_order": "none"}, "notes_on_the_results": {"notes": ["With 2% less and more volume (steps of 0.02 in ln V), and the shape and atoms relaxed, the pressure changes by +0.32 and −0.27 GPa, which is a bulk modulus of 14.8 GPa. Each 1% of volume changes a by 0.49%, b by 0.33% and c by 0.26%, and the angles too.", "The r²SCAN gap changes by +22 meV when squeezed and by −21 meV when stretched, so dE/d ln V is −1.08 eV and dE/dP is 72.9 meV per GPa.", "The gap stays direct, so the least direct gap has nearly the same slope.", "The remaining notes are on the crystal's structure and ground state.", "The ground state's band edges weren't searched for again with spin–orbit coupling, so its gap with that may be too wide.", "Without spin–orbit coupling, a wide gap in r²SCAN of an oxide of Bi is typically within about 10% of the measured edge of absorption."]}, "run_times": {"this_property": ["r²SCAN relaxation in a fixed cell, 9 runs (56 atoms, 60 k-points): from 75 s (6 steps) to 7.8 min (9 steps) on 16 vCPUs, summing to 37 min.", "r²SCAN single point with band energies, 3 runs (56 atoms, 12 k-points, bands at 30 k-points): 34 to 65 s each on 16 vCPUs (Intel Xeon), summing to 2.4 min.", "Together these used 11 vCPU-hours."]}}